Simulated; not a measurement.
{"formula": "La4As2O3S6", "space_group": "Iba2", "property": "refractive index and optical absorption", "method": {"name": "r²SCAN by independent particles, moved to HSE06's gap, without excitons, local fields, phonons or spin–orbit coupling", "program": "dft", "known_error": "In our tests on 54 crystals with direct gaps over 1.2 eV, it missed the refractive index measured below the gap by 3% on average, while Abbe numbers were about a quarter too high, and absorption near the edge was often only half the measured."}, "notes": ["r²SCAN misplaces the f levels of La, so the transitions from or to them are unreliable.", "The onsets share the error of HSE06's gap. In our tests on 150 semiconductors to which it gave 1 to 4 eV, HSE06 missed the measured gap by 0.3 eV on average, and was up to about 1 eV too narrow in ionic ones.", "Coordinates of k are in the reciprocal axes of the conventional cell.", "The remaining notes are on the crystal's structure and ground state.", "The gap in r²SCAN is typically 20 to 30% too narrow, by our tests."], "values": {"refractive_index_at_long_wavelengths": 2.34, "electronic_permittivity": 5.48, "refractive_index_at_589_nm": 2.46, "refractive_index_at_589_nm_by_polarisation": {"along a": 2.44, "along b": 2.44, "along c": 2.49}, "birefringence_at_long_wavelengths": 0.047, "birefringence_at_589_nm": 0.055, "abbe_number": 15, "onset_of_direct_absorption_at_1_per_μm_eV": 3.25, "onset_above_band_gap_eV": 0.53, "onset_of_direct_absorption_at_10_per_μm_eV": 3.76, "direct_absorption_at_589_nm_per_μm": 0, "efficiency_of_an_ideal_solar_cell_0.5_μm_thick_by_direct_absorption_percent": 2.2}, "structure": {"cell": {"a": 12.142, "b": 19.193, "c": 5.887}, "sites": [["La", "8c", 0.101, 0.0745, 0.0004], ["La", "8c", 0.1082, 0.2212, 0.5], ["As", "8c", 0.1259, 0.3939, 0.1117], ["O", "4a", 0, 0, 0.2569], ["O", "8c", 0.0004, 0.1559, 0.7553], ["S", "8c", 0.1325, 0.2784, 0.0021], ["S", "8c", 0.1605, 0.3757, 0.48], ["S", "8c", 0.202, 0.0758, 0.4996]], "relaxed_in": "r²SCAN", "starting_structure": "a calculated one from the Materials Project"}, "ground_state": {"method": "r²SCAN", "program": "dft", "energy_above_hull_meV_per_atom": 0, "magnetic_order": "none"}, "notes_on_the_results": {"notes": ["Every transition is moved up by 0.58 eV, which makes the least direct gap 2.82 eV, as in HSE06. The band gap in HSE06 is 2.72 eV, and without phonons nothing is absorbed between the two.", "The transition across r²SCAN's least direct gap, at a point near k = (0, 0.5, 0), is forbidden or nearly so: its Kane energy 2|p|²/m is under 0.01 eV. The first transition at that point whose mean Kane energy is 1 eV or more lies 1.81 eV higher.", "Direct absorption that is under 1 per μm, but can still matter in a thick piece, begins at the least direct gap of 2.82 eV.", "Some polarisation reaches 1 per μm at 3.22 eV, and at 3.33 eV all of them do, a spread of 0.10 eV. By axis, it is first reached at 3.33 eV along a, 3.28 eV along b and 3.22 eV along c.", "Up to 10 eV, the mean ε₂, smoothed, has a peak of 8.0 at 7.8 eV.", "Sunlight (AM1.5G) offers 3.8 mA/cm² above the band gap of 2.72 eV, of which a film 500 nm thick on a mirror, with no reflection at its front, absorbs 1.0 by direct transitions. With only the radiative loss of a perfect absorber with that gap, a film's efficiency would be 2.2%."]}, "run_times": {"this_property": ["HSE06 single point with band energies (30 atoms, 16 k-points, bands at 2 k-points): 53 s on 32 vCPUs (Intel Xeon).", "r²SCAN single point with independent-particle optics, 2 runs (30 atoms, 45 k-points): 48 s (1 k-point for the optics, 146 empty bands) and 20 min (223 empty bands) on 16 vCPUs (AMD EPYC).", "Together these used 5.9 vCPU-hours."]}}